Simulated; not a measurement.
{"material": "amorphous SiO₂/largely crystalline HfO₂ with an oxide layer of 50% Ag and 50% Tl", "family": "dipole layers between amorphous silica and largely crystalline hafnia", "design": {"dopant": "Ag", "codopant": "Tl", "share": 50}, "added_cations_1e14_per_cm2": {"Ag": 3.63, "Tl": 3.63}, "method": "Learned potentials made this structure. NEP89 quenched the two films, and PET-MAD relaxed them, and then, with every mass set to 25 u, melted the middle of the stack at 5000 K, held it at 3200 K for 4.5 ps, cooled it to 1400 K in 9 ps and then to 100 K, and relaxed it. r²SCAN at 500 eV (PAW, Γ point, dipole correction) then relaxed it for up to 12 steps, towards 0.12 eV/Å. Atoms tagged 0 stayed where the potentials put them, and those tagged 2 moved as one body. The undoped stacks' and crystalline oxides' values were calculated beforehand in the DFT code, with the same PAW files. A threshold shift is the vacuum step of a blank, which is the same stack with a layer of HfO₂, less this stack's.", "check_against_measurements": "This method missed its check: for six elements, differences between mean shifts were 0.32 V off, where 0.25 was allowed and predicting no change gives 0.44. That supports a large change's direction, and not its size. The other quantities are unchecked. No measured shift was compared for Ag. No measured shift was compared for Tl.", "limits": "There is no silicon channel, gate metal or fixed charge, and the layer was put at the interface by hand. The potentials have no explicit long-range electrostatics. PET-MAD's energies favour large dipoles more than r²SCAN's do, so it probably exaggerates differences between layers. The slab's free faces can set its gap. The melt's height is fixed by an assumed volume for each oxide, which the added thickness mostly repeats.", "note": "This is one small glass. Its step scatters from glass to glass by 0.6 to 1.2 V, depending on the layer, so only the mean of many is a prediction. A state's shares are as the DFT code divides it among the atoms, and another division would give other shares.", "zero_of_the_shifts": "The blank only adds HfO₂ to HfO₂, which should shift nothing, yet its vacuum step lies 0.26 ± 0.05 V from that of the stack with no layer, for an unknown cause. So the zero of these shifts is unsure by about that much, and those from the blank were mostly more negative than the measured ones.", "threshold_shift_of_all_cells_V": {"mean": -0.949, "standard_error": 0.081, "cells": 123, "mean_from_the_stack_with_no_layer": -0.672}, "r2SCAN": {"vacuum_step_hafnia_less_silica_eV": 0.03, "slab_gap_eV": 2.332, "highest_filled_state_shares": {"O": 0.44, "Si": 0.0, "Hf": 0.02, "Tl": 0.04, "Ag": 0.5}, "lowest_empty_state_shares": {"O": 0.33, "Si": 0.02, "Hf": 0.03, "Tl": 0.35, "Ag": 0.28}, "threshold_shift_V": -1.057, "largest_force_left_eV_per_angstrom": 0.358, "dopants": {"Ag": {"effective_coordination_number": 3.29, "oxygen_bond_angstrom": 2.291, "share_of_its_oxygens_on_Si": 0.67, "share_of_its_oxygens_on_Hf": 0.67}, "Tl": {"effective_coordination_number": 3.22, "oxygen_bond_angstrom": 2.599, "share_of_its_oxygens_on_Si": 0.57, "share_of_its_oxygens_on_Hf": 0.57}}, "Si_O_Si_bridges": 45, "oxygens_on_one_Si": 6, "O_O_bonds": 0}, "structure_from_the_learned_potentials": {"cell_angstrom": [10.5, 10.5, 29.0], "elements": "O Si O Si O O O O O O Si O Si O O O O Si O Si O O O Si O O Si O O O O Si Si Si O O Si O Si O O O O O O O Si Si Si O Si O Si Si O Si O O O O Si O Si Si O O O O O O Si O O Hf O O O O O O O Hf O O Hf O O Hf Hf Hf Hf O O O O O Hf O O O O O Hf O Hf Hf Hf O Hf O Hf Hf O O O Hf O Hf Hf O O O O Hf O O O O O O Hf O O Hf O O Hf O O Hf Hf O O O O O Tl O Ag Ag Ag Tl Tl Tl O Ag", "tags": "100011000101101101011011100110011111000111001110001001111000010000000100112112122211122211122211212112212121122112112112212212222112221121122211111111111111", "positions_angstrom": [[0.855, 3.442, 10.324], [8.499, 0.38, 6.628], [6.005, 5.307, 8.22], [9.253, 5.872, 7.163], [7.254, 2.176, 12.106], [7.15, 3.664, 9.853], [2.183, 1.842, 8.408], [8.112, 10.235, 8.071], [0.698, 2.908, 6.488], [6.293, 8.993, 9.519], [9.8, 2.844, 7.335], [10.246, 6.036, 10.615], [0.951, 2.034, 9.517], [5.594, 0.103, 7.601], [4.182, 3.983, 13.172], [9.14, 0.506, 11.174], [1.512, 9.627, 8.077], [6.664, 8.531, 11.024], [10.091, 1.973, 8.672], [9.356, 7.265, 10.009], [4.622, 3.962, 10.314], [7.318, 10.379, 5.616], [6.779, 0.992, 9.931], [4.729, 4.692, 11.836], [6.982, 9.873, 11.955], [7.854, 5.862, 6.33], [1.434, 7.113, 6.313], [0.536, 9.594, 12.418], [2.981, 8.207, 10.038], [1.994, 0.681, 6.048], [9.397, 4.352, 7.701], [1.96, 9.588, 13.259], [10.456, 10.068, 11.005], [3.949, 3.6, 14.84], [1.634, 9.588, 14.817], [5.25, 8.056, 11.644], [5.011, 2.874, 6.413], [5.503, 6.865, 6.112], [4.252, 7.87, 6.12], [7.934, 7.511, 10.868], [2.799, 8.241, 12.666], [1.039, 0.667, 10.408], [9.069, 6.907, 8.426], [4.816, 9.271, 5.404], [10.132, 8.718, 10.133], [3.826, 6.028, 11.57], [7.465, 3.692, 11.44], [2.5, 8.381, 8.469], [2.096, 2.129, 6.804], [8.59, 2.023, 6.605], [3.672, 7.636, 11.443], [5.71, 4.23, 5.832], [5.738, 3.947, 9.096], [0.033, 4.55, 11.317], [9.011, 4.023, 11.637], [7.571, 0.781, 11.345], [0.897, 4.568, 12.633], [1.685, 7.072, 7.933], [0.053, 6.23, 6.195], [9.991, 10.393, 6.322], [1.025, 9.971, 6.547], [6.372, 4.748, 12.063], [6.66, 10.376, 8.783], [6.28, 5.552, 6.619], [3.852, 8.416, 7.587], [5.303, 1.534, 5.531], [3.381, 3.003, 6.379], [5.571, 2.79, 7.957], [1.128, 8.597, 5.718], [4.706, 4.618, 15.891], [5.718, 0.02, 5.978], [2.946, 6.941, 5.628], [2.344, 3.66, 15.052], [8.29, 9.268, 18.374], [6.518, 9.205, 21.776], [10.014, 5.336, 17.95], [2.874, 0.372, 12.815], [6.516, 3.958, 21.777], [8.275, 2.598, 19.69], [8.269, 3.632, 23.588], [8.268, 8.883, 23.589], [4.766, 5.072, 22.07], [10.031, 2.876, 17.818], [1.252, 7.843, 19.778], [10.031, 1.483, 19.418], [10.017, 9.206, 21.772], [1.275, 1.19, 23.535], [8.267, 10.321, 22.062], [1.291, 4.069, 18.295], [3.078, 1.496, 19.414], [8.284, 4.084, 18.322], [10.02, 1.232, 21.581], [4.769, 1.19, 23.535], [3.014, 3.959, 21.778], [2.956, 0.126, 17.925], [10.032, 0.138, 17.872], [4.768, 10.32, 22.063], [4.81, 2.649, 19.548], [1.265, 3.63, 23.596], [6.665, 8.131, 17.934], [10.015, 8.161, 17.935], [6.517, 6.482, 21.586], [3.017, 7.736, 23.167], [6.601, 5.348, 17.976], [3.016, 2.483, 23.163], [4.76, 4.146, 18.066], [10.018, 2.486, 23.163], [4.857, 8.947, 16.05], [1.27, 9.272, 18.337], [1.263, 8.883, 23.59], [1.267, 5.07, 22.07], [10.028, 6.71, 19.455], [2.912, 8.138, 17.915], [3.02, 1.236, 21.575], [8.298, 0.077, 19.913], [3.03, 6.74, 19.441], [4.763, 3.63, 23.591], [6.519, 6.73, 19.446], [4.79, 9.259, 18.006], [10.02, 3.955, 21.776], [8.26, 1.193, 23.533], [1.246, 5.302, 19.922], [1.273, 6.442, 23.539], [1.266, 10.322, 22.062], [8.301, 7.838, 19.806], [3.022, 6.486, 21.583], [3.016, 9.21, 21.78], [10.017, 6.482, 21.586], [8.269, 6.442, 23.541], [8.296, 5.31, 19.936], [6.488, 1.479, 19.396], [6.515, 1.232, 21.577], [4.768, 8.88, 23.589], [6.518, 7.734, 23.167], [1.266, 2.597, 19.696], [4.779, 0.115, 19.838], [10.018, 7.738, 23.165], [4.762, 5.327, 19.839], [4.78, 7.845, 19.561], [6.515, 2.485, 23.16], [8.269, 5.072, 22.068], [4.767, 6.439, 23.545], [1.238, 0.065, 19.907], [6.601, 2.876, 17.756], [6.589, 0.127, 17.89], [2.942, 5.379, 17.96], [3.873, 0.891, 10.727], [2.99, 2.904, 17.871], [2.904, 0.776, 15.711], [1.822, 2.452, 13.095], [4.672, 6.821, 15.872], [0.003, 1.265, 15.563], [6.772, 1.473, 15.615], [1.429, 5.899, 14.594], [4.581, 2.124, 15.067], [4.73, 9.899, 14.136]]}, "structure_after_r2SCAN": {"cell_angstrom": [10.5, 10.5, 29.0], "elements": "O Si O Si O O O O O O Si O Si O O O O Si O Si O O O Si O O Si O O O O Si Si Si O O Si O Si O O O O O O O Si Si Si O Si O Si Si O Si O O O O Si O Si Si O O O O O O Si O O Hf O O O O O O O Hf O O Hf O O Hf Hf Hf Hf O O O O O Hf O O O O O Hf O Hf Hf Hf O Hf O Hf Hf O O O Hf O Hf Hf O O O O Hf O O O O O O Hf O O Hf O O Hf O O Hf Hf O O O O O Tl O Ag Ag Ag Tl Tl Tl O Ag", "tags": "100011000101101101011011100110011111000111001110001001111000010000000100112112122211122211122211212112212121122112112112212212222112221121122211111111111111", "positions_angstrom": [[0.818, 3.387, 10.365], [8.499, 0.38, 6.628], [6.005, 5.307, 8.22], [9.253, 5.872, 7.163], [7.276, 2.155, 12.084], [7.128, 3.658, 9.864], [2.183, 1.842, 8.408], [8.112, 10.235, 8.071], [0.698, 2.908, 6.488], [6.334, 8.97, 9.486], [9.8, 2.844, 7.335], [10.257, 6.004, 10.585], [0.958, 1.981, 9.532], [5.594, 0.103, 7.601], [3.918, 3.884, 12.825], [9.178, 0.486, 11.213], [1.512, 9.627, 8.077], [6.689, 8.505, 10.992], [10.091, 1.973, 8.672], [9.364, 7.242, 10.009], [4.549, 4.0, 10.185], [7.318, 10.379, 5.616], [6.803, 0.99, 9.922], [4.648, 4.705, 11.673], [7.025, 9.841, 11.905], [7.854, 5.862, 6.33], [1.434, 7.113, 6.313], [0.47, 9.409, 12.465], [2.976, 8.228, 10.019], [1.994, 0.681, 6.048], [9.397, 4.352, 7.701], [1.892, 9.369, 13.328], [10.474, 10.01, 11.049], [4.151, 3.269, 14.373], [1.724, 9.049, 14.893], [5.276, 8.022, 11.583], [5.011, 2.874, 6.413], [5.503, 6.865, 6.112], [4.252, 7.87, 6.12], [7.941, 7.459, 10.855], [2.84, 8.22, 12.617], [1.039, 0.612, 10.434], [9.069, 6.907, 8.426], [4.816, 9.271, 5.404], [10.132, 8.694, 10.132], [3.79, 6.051, 11.455], [7.427, 3.683, 11.451], [2.5, 8.381, 8.469], [2.096, 2.129, 6.804], [8.59, 2.023, 6.605], [3.7, 7.659, 11.382], [5.71, 4.23, 5.832], [5.738, 3.947, 9.096], [-0.002, 4.532, 11.318], [8.956, 4.066, 11.651], [7.603, 0.756, 11.321], [0.816, 4.577, 12.666], [1.685, 7.072, 7.933], [0.053, 6.23, 6.195], [9.991, 10.393, 6.322], [1.025, 9.971, 6.547], [6.265, 4.693, 12.04], [6.66, 10.376, 8.783], [6.28, 5.552, 6.619], [3.852, 8.416, 7.587], [5.303, 1.534, 5.531], [3.381, 3.003, 6.379], [5.571, 2.79, 7.957], [1.128, 8.597, 5.718], [5.316, 4.064, 15.174], [5.718, 0.02, 5.978], [2.946, 6.941, 5.628], [2.634, 3.429, 15.011], [9.023, 8.712, 17.483], [7.289, 8.65, 20.851], [10.788, 4.802, 16.985], [2.516, 0.338, 13.078], [7.287, 3.404, 20.852], [9.048, 2.066, 18.784], [9.04, 3.078, 22.663], [9.039, 8.329, 22.664], [5.537, 4.518, 21.146], [10.755, 2.326, 16.878], [1.984, 7.336, 18.751], [10.804, 0.942, 18.532], [10.788, 8.652, 20.848], [2.046, 0.635, 22.611], [9.038, 9.766, 21.138], [2.1, 3.532, 17.284], [3.853, 0.907, 18.522], [9.056, 3.556, 17.428], [10.791, 0.677, 20.657], [5.54, 0.635, 22.61], [3.785, 3.405, 20.853], [3.78, -0.416, 16.98], [10.617, -0.365, 16.976], [5.539, 9.765, 21.139], [5.599, 2.085, 18.747], [2.036, 3.075, 22.671], [7.408, 7.575, 17.028], [10.711, 7.605, 16.98], [7.288, 5.928, 20.661], [3.788, 7.181, 22.243], [7.374, 4.808, 17.071], [3.788, 1.928, 22.238], [5.567, 3.6, 17.311], [10.788, 1.931, 22.239], [5.605, 8.339, 15.158], [2.001, 8.746, 17.207], [2.034, 8.328, 22.665], [2.038, 4.516, 21.146], [10.805, 6.176, 18.526], [3.667, 7.582, 16.958], [3.791, 0.682, 20.651], [9.028, -0.464, 19.021], [3.745, 6.239, 18.546], [5.534, 3.076, 22.667], [7.283, 6.193, 18.547], [5.546, 8.69, 17.125], [10.791, 3.4, 20.852], [9.031, 0.638, 22.608], [1.986, 4.777, 18.976], [2.044, 5.888, 22.615], [2.037, 9.768, 21.138], [9.061, 7.293, 18.915], [3.793, 5.931, 20.658], [3.787, 8.656, 20.856], [10.788, 5.927, 20.661], [9.04, 5.887, 22.616], [9.082, 4.77, 19.008], [7.27, 0.918, 18.522], [7.286, 0.678, 20.652], [5.539, 8.325, 22.664], [7.289, 7.179, 22.243], [2.044, 2.059, 18.694], [5.548, -0.454, 18.93], [10.788, 7.184, 22.24], [5.575, 4.796, 18.983], [5.524, 7.293, 18.652], [7.286, 1.93, 22.236], [9.04, 4.517, 21.143], [5.538, 5.885, 22.62], [1.985, -0.48, 18.892], [7.346, 2.335, 16.891], [7.339, -0.417, 16.982], [3.753, 4.833, 17.146], [4.074, 1.171, 11.531], [3.879, 2.324, 17.009], [2.667, 0.947, 15.441], [1.376, 2.467, 13.183], [5.453, 6.238, 15.058], [-0.183, 0.851, 14.957], [7.142, 1.043, 14.842], [1.71, 5.957, 14.553], [4.688, 1.778, 14.053], [4.793, 10.039, 14.229]]}, "run_times": ["melt and quench of 2 cells with the learned potential PET-MAD, 64 runs (156 atoms): 1,989 to 6,281 s each on 4 vCPUs (AMD EPYC, Intel Xeon).", "r²SCAN relaxation, 124 runs (156 atoms): 122 to 889 s each on 16 vCPUs (AMD EPYC, Intel Xeon).", "HSE06 single point, 4 runs (156 atoms): 450 to 810 s each on 16 vCPUs (AMD EPYC, Intel Xeon)."]}